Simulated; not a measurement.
{"formula": "Hf4Fe2In5", "space_group": "P2/m", "property": "Bader charges", "method": {"name": "r²SCAN, with Bader's analysis of the density", "program": "our DFT code", "known_error": "In our tests on over 100 crystals, our DFT code's and VASP's mean charges of an element differed by 0.01 e in the median, and by about 0.3 e at most, in perchlorates, where our DFT code's match a calculation with all the electrons."}, "notes": ["Sites are numbered by element in the order of the structure's list, and are given only where an element's atoms differ by 0.05 e or more.", "A Bader charge is not an oxidation state: in a salt it's usually smaller, and in an alloy it also counts how the atoms share the space.", "Our own script averages the atoms' charges, and gives any maximum of the density on a bond between two like atoms of a non-metal or metalloid to those atoms.", "Electrons between the atoms, as in an electride, count as an atom's unless the density has a maximum there.", "The values leave out spin–orbit coupling.", "The remaining notes are on the crystal's structure and ground state.", "r²SCAN puts the magnetic metals Cr, Fe and Co too low in energy beside many of their compounds, so one that has been made can seem unstable, most of all where that element is among its competing phases.", "r²SCAN can give a metal moments that are too large, or that the real one lacks, and can choose the wrong order."], "structure": {"cell": {"a": 7.515, "b": 3.267, "c": 9.037, "beta": 94.84}, "sites": [["Hf", "2m", 0.3009, 0, 0.5632], ["Hf", "2m", 0.3133, 0, 0.1593], ["Fe", "2n", 0.4246, 0.5, 0.3681], ["In", "1b", 0, 0.5, 0], ["In", "2n", 0.0408, 0.5, 0.3348], ["In", "2n", 0.3477, 0.5, 0.8617]], "relaxed_in": "r²SCAN", "starting_structure": "a calculated one, made by putting other elements into a structure from the Materials Project or the Crystallography Open Database and relaxing it with the learned potential PET-OMat"}, "values": {"mean_charges_e": {"Hf": 1.27, "Fe": -1.26, "In": -0.51}, "charges_of_unlike_sites_e": {"Hf1": 1.31, "Hf2": 1.23, "In1": -0.46, "In2": -0.51, "In3": -0.53}, "mean_basin_volumes_Å3": {"Hf": 16.0, "Fe": 16.7, "In": 24.8}}, "ground_state": {"method": "r²SCAN", "program": "our DFT code", "energy_above_hull_meV_per_atom": 7, "magnetic_order": "ferromagnetic"}, "run_times": {"this_property": ["Our DFT code, r²SCAN single point with Bader charges (11 atoms, 400 k-points, spin-polarised): 1.7 min on 16 vCPUs (AMD EPYC)."]}}